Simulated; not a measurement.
{"formula": "Fe3Rh3Pd2", "space_group": "Immm", "property": "magnetocrystalline anisotropy and orbital moments", "method": {"name": "r²SCAN with spin–orbit coupling, in the projected form, by second variation, summed by tetrahedra", "program": "dft", "known_error": "On 20 ferromagnetic metals in our tests, given their measured structures and orders, it had the measured easy direction for 16 and the anisotropy constant within a factor of two for 10, but another order can reverse its sign. r²SCAN has no unique form for spins that can tilt. On 60 random magnets with small cells, in the DFT code but with smearing, older PAW data and coarser k-meshes, the spin–orbit part in its multicollinear form, which we trust less, differed from the projected form's by a median of 21%, and had the other sign for 6. In the projected form, second variation came within 10% of self-consistent runs for 56 of the 58 of those that had both."}, "notes": ["These values belong to the calculated collinear order, which may well not be the real one, and another order would have others.", "The anisotropy field is 2K/M, the magnetic hardness is √(K/μ₀M²), and the bound on the energy product is for a coercivity as large as that field.", "The anisotropy is for 0 K, and includes the dipolar energy. We haven't tested the orbital moments against measurements.", "An element's sites are numbered as they come in the structure.", "The remaining notes are on the crystal's structure and ground state.", "r²SCAN puts the magnetic metals Cr, Fe and Co too low in energy beside many of their compounds, so one that has been made can seem unstable, most of all where that element is among its competing phases.", "r²SCAN can give a metal moments that are too large, or that the real one lacks, and can choose the wrong order."], "caution": "The crystal's structure or ground state is in some doubt; see the notes after the results.", "values": {"anisotropy_constant_MJ_per_m3": 0.76, "anisotropy_energy_meV_per_magnetic_atom": 0.18, "easy_axis": "c", "hard_axis": "b", "direction_is_clear_of_the_k_point_error": true, "anisotropy_field_T": 1.3, "magnetic_hardness_parameter": 0.66, "bound_on_the_energy_product_kJ_per_m3": 434, "spin_magnetisation_T": 1.48, "orbital_moments_μB": {"spins along c": {"Fe1": 0.065, "Fe2": 0.061, "Rh1": 0.07, "Rh2": 0.075, "Pd": 0.041}, "spins along a": {"Fe1": 0.064, "Fe2": 0.056, "Rh1": 0.069, "Rh2": 0.076, "Pd": 0.046}}}, "structure": {"cell": {"a": 3.07, "b": 4.261, "c": 17.002}, "sites": [["Fe", "2a", 0, 0, 0], ["Fe", "4j", 0.5, 0, 0.3779], ["Rh", "2c", 0.5, 0.5, 0], ["Rh", "4j", 0.5, 0, 0.1207], ["Pd", "4i", 0, 0, 0.2625]], "relaxed_in": "r²SCAN", "starting_structure": "a calculated one from the Alexandria database"}, "ground_state": {"method": "r²SCAN", "program": "dft", "energy_above_hull_meV_per_atom": 50, "magnetic_order": "ferromagnetic"}, "notes_on_the_results": {"notes": ["Spin–orbit coupling is added to the collinear state by second variation. In r²SCAN the spin moments within atomic spheres are Fe1 3.47, Fe2 3.45, Rh1 1.13, Rh2 1.09, Pd 0.39 μB. The magnetic atoms are taken to be those of Fe1 and Fe2.", "The easiest direction is c. Spins along a cost 0.175 meV per magnetic atom more, and along b, the hardest, 0.199. The barrier between the first two is K = 0.76 MJ/m³, to within about 0.06 from the k-points and how they are summed.", "In meV per magnetic atom, the energy along a less that along c is made of +0.199 from spin–orbit coupling in second variation with smearing, +0.012 from removing the smearing and −0.036 from the dipolar fields between the atoms (without a sample's shape). Half the change in each element's spin–orbit energy is Fe +0.049, Rh +0.034, Pd +0.109. That splits what two elements cause together equally between them, and would add up to the first part if second order were exact.", "Orbital moments are means over a site's atoms, projected on orthogonalised (Löwdin) atomic orbitals, in second variation, and positive where parallel to the atom's spin.", "The dipolar part is summed over the spin density of the run without spin–orbit coupling. It leaves out each atom's field on itself, taking an atom to be all the points that lie nearest to it. With touching spheres as the atoms, it would be −0.035 meV per magnetic atom, in place of −0.036.", "In its projected form, r²SCAN sees the spin density only along the direction that is being tested, so a tilt of the spins away from that direction has no exchange field.", "The finest k-mesh has 3,200 points. The directions' energies are summed on it by tetrahedra, which have no smearing but converge more slowly with the k-mesh. The density, the spin and orbital moments and the elements' shares have a Gaussian smearing of 0.1 eV. The PAW data and the cutoff, of 561 eV, are the defaults of the DFT code.", "The remaining notes are on the crystal's structure and ground state.", "The crystal's relaxation moved far from the starting structure.", "The ground state leaves out spin–orbit coupling, which is strong on Rh, and can change or remove the moments, and with them the order and any gap."]}, "run_times": {"this_property": ["r²SCAN single point (8 atoms, 400 k-points, spin-polarised): 31 s on 4 vCPUs (Intel Xeon).", "NumPy and SciPy, dipolar sum over the spin density: 4 s on 4 vCPUs (Intel Xeon).", "r²SCAN single point with force-theorem magnetic anisotropy, continued from the converged state (8 atoms, 400 k-points, 3,200-point k-mesh for the non-self-consistent bands, spin-polarised): 4.5 min on 4 vCPUs (Intel Xeon).", "Together these used 20 vCPU-minutes."]}}